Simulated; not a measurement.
{"material": "amorphous Al₀.₅Hf₀.₅O₁.₅N₀.₁₇ on Si", "family": "amorphous insulators on silicon, germanium and other cubic channels", "design": {"channel": "Si", "host": "Hf", "guest": "Al", "share": 0.5, "nitrogen": 0.1}, "what": "one cell of amorphous Al₀.₅Hf₀.₅O₁.₅N₀.₁₇", "formula": "Al21Hf21N7O63", "method": "Quenched from the melt with the learned potential PET-MAD, which also gave the vibrations, and relaxed with its cell in r²SCAN (our DFT code). The gap with vibrations is from one snapshot, so its difference from the gap at rest is noisy. A gap is at Γ. It passes over one filled level for every 20 anions, and up to as many empty ones that are spread over fewer than ten atoms. The optical permittivity is from r²SCAN in VASP.", "check_against_measurements": {"summary": "This method failed its check, against internal photoemission from one group on 12 channels and photoemission from seven groups on silicon. Between channels, a change in the insulator's conduction edge over the channel's valence edge was 0.68 eV off (root mean square), where 0.5 was allowed and predicting no change gives 0.70. A change of insulator was 0.69 eV off for electrons, against 0.64, and 0.87 for holes, against 0.92. Without silica, both were about twice as far off as predicting no change. Against internal photoemission, the conduction edges of insulators other than silica lay 0.5 eV too low on silicon, on average, and 0.5 eV too high on germanium. Barriers for holes were 0.7 eV too high on average, and Al₂O₃'s and HfO₂'s on silicon 0.9 to 2.3 eV too high. Nine of the alloy channels weren't compared, SiGe among them. The channel's gap, which the barrier for electrons subtracts, is unchecked, as are the density, the permittivity and the bonds.", "properties": {}}, "caveats": ["By our own rule, a cell is partly crystallised if its cations' strongest Bragg peak is over half a perfect crystal's. Glassy ones have 0.15 to 0.4 of it, and some lie between.", "The hybrid's gaps of these glasses can miss those of real films by about 2 eV either way. Silica's is 9.9 eV against a measured 8.9 (Afanas'ev and Stesmans, 2000)."], "quench_ps": 14.1, "partly_crystallised": false, "density_g_cm3": 6.655, "optical_permittivity_zz": 3.746, "gap_ev": {"r2scan": 3.97, "hse06": 4.859, "dielectric_dependent_pbe0": 5.748, "dielectric_dependent_pbe0_with_vibrations": 5.474}, "cations": {"Al": {"anions_around": 4.333, "median_bond_angstrom": 1.799}, "Hf": {"anions_around": 6.524, "median_bond_angstrom": 2.115}}, "largest_force_left_ev_angstrom": 0.036, "structure_from_learned_potential": {"lattice_angstrom": [[11.068, 0.0, 0.0], [0.0, 11.068, 0.0], [0.0, 0.0, 11.068]], "sites_fractional": [["Hf", 0.8093, 0.5949, 0.4735], ["Al", 0.0141, 0.1007, 0.2], ["O", 0.6594, 0.106, 0.2327], ["Hf", 0.678, 0.9194, 0.6339], ["N", 0.0553, 0.7823, 0.837], ["O", 0.9257, 0.4577, 0.4651], ["Hf", 0.297, 0.4955, 0.6246], ["Hf", 0.8882, 0.264, 0.9895], ["Hf", 0.6368, 0.7583, 0.9097], ["O", 0.3795, 0.1938, 0.6349], ["Al", 0.3685, 0.4213, 0.3228], ["O", 0.994, 0.1407, 0.5956], ["O", 0.5241, 0.4466, 0.2945], ["O", 0.6559, 0.5584, 0.5821], ["O", 0.1219, 0.7818, 0.5887], ["O", 0.4194, 0.0809, 0.8494], ["O", 0.785, 0.6774, 0.8652], ["O", 0.5337, 0.2043, 0.4055], ["O", 0.4168, 0.0079, 0.4578], ["Hf", 0.3093, 0.7733, 0.5898], ["O", 0.7623, 0.7946, 0.5067], ["O", 0.0462, 0.8344, 0.0669], ["O", 0.4546, 0.4192, 0.7022], ["Hf", 0.3546, 0.2629, 0.819], ["O", 0.5702, 0.9852, 0.0241], ["Hf", 0.6425, 0.2894, 0.2378], ["N", 0.0166, 0.4455, 0.233], ["O", 0.0372, 0.1802, 0.0655], ["O", 0.5259, 0.8059, 0.5906], ["Hf", 0.0548, 0.6635, 0.9727], ["O", 0.3869, 0.8224, 0.9329], ["Al", 0.6782, 0.8441, 0.3775], ["Hf", 0.2834, 0.9677, 0.3328], ["Al", 0.0801, 0.4091, 0.8289], ["O", 0.3115, 0.3184, 0.213], ["O", 0.9009, 0.9981, 0.1754], ["Al", 0.5497, 0.6648, 0.5258], ["Hf", 0.9111, 0.3304, 0.3374], ["O", 0.924, 0.6576, 0.1138], ["Al", 0.6148, 0.434, 0.675], ["Al", 0.8391, 0.5302, 0.8516], ["Hf", 0.7256, 0.9614, 0.1348], ["O", 0.2177, 0.9873, 0.9591], ["O", 0.617, 0.3095, 0.5814], ["O", 0.789, 0.8926, 0.9778], ["O", 0.5241, 0.2622, 0.1098], ["Al", 0.3255, 0.0571, 0.58], ["O", 0.9683, 0.293, 0.8158], ["N", 0.5137, 0.6187, 0.883], ["Hf", 0.5987, 0.5996, 0.2153], ["Al", 0.3825, 0.1938, 0.1321], ["O", 0.0143, 0.1787, 0.3391], ["O", 0.2642, 0.5357, 0.2737], ["O", 0.2877, 0.84, 0.1706], ["Al", 0.074, 0.6692, 0.7113], ["Al", 0.532, 0.0524, 0.3364], ["O", 0.6194, 0.7574, 0.0918], ["Al", 0.3517, 0.6642, 0.8838], ["Hf", 0.2437, 0.4336, 0.0788], ["N", 0.0048, 0.5511, 0.8178], ["Al", 0.1471, 0.1317, 0.9493], ["O", 0.706, 0.4459, 0.805], ["O", 0.754, 0.158, 0.9518], ["O", 0.3564, 0.3803, 0.4737], ["N", 0.8585, 0.9169, 0.687], ["O", 0.9363, 0.6907, 0.3799], ["O", 0.1573, 0.5335, 0.52], ["O", 0.3129, 0.9354, 0.6875], ["Hf", 0.962, 0.8122, 0.2335], ["O", 0.7724, 0.5163, 0.2799], ["Hf", 0.9449, 0.8274, 0.5525], ["Al", 0.3322, 0.9499, 0.8496], ["N", 0.3995, 0.0499, 0.215], ["O", 0.7622, 0.251, 0.404], ["O", 0.6646, 0.0034, 0.4563], ["O", 0.3717, 0.4172, 0.9524], ["O", 0.4364, 0.6824, 0.2008], ["Al", 0.6729, 0.1709, 0.5125], ["O", 0.185, 0.1661, 0.7947], ["Al", 0.288, 0.7004, 0.2644], ["Al", 0.0412, 0.0781, 0.4635], ["O", 0.4016, 0.617, 0.5261], ["Al", 0.881, 0.5072, 0.1507], ["N", 0.2684, 0.6526, 0.7328], ["Al", 0.0301, 0.1616, 0.7426], ["O", 0.234, 0.6162, 0.0013], ["O", 0.8203, 0.2942, 0.1701], ["O", 0.5657, 0.8991, 0.2744], ["O", 0.7807, 0.8287, 0.2562], ["Hf", 0.6046, 0.0944, 0.8626], ["O", 0.6371, 0.4815, 0.0845], ["O", 0.1053, 0.3956, 0.9853], ["Hf", 0.5543, 0.4455, 0.9327], ["O", 0.2805, 0.2155, 0.0044], ["O", 0.9877, 0.9351, 0.4084], ["O", 0.2165, 0.3864, 0.7503], ["O", 0.305, 0.7959, 0.3999], ["Hf", 0.4644, 0.8673, 0.1198], ["O", 0.9991, 0.0668, 0.8696], ["O", 0.5395, 0.268, 0.8573], ["Al", 0.1766, 0.9124, 0.0879], ["O", 0.6109, 0.9074, 0.8024], ["O", 0.1987, 0.0558, 0.4777], ["Al", 0.465, 0.2845, 0.5344], ["O", 0.1402, 0.0072, 0.2131], ["O", 0.124, 0.7153, 0.2688], ["O", 0.8607, 0.4486, 0.9958], ["Hf", 0.9228, 0.9028, 0.8561], ["O", 0.6566, 0.0989, 0.67], ["O", 0.923, 0.6538, 0.6117], ["Hf", 0.0773, 0.5619, 0.3619], ["O", 0.6239, 0.6825, 0.3833]]}, "structure_after_r2scan": {"lattice_angstrom": [[11.195, 0.094, 0.033], [0.094, 11.223, -0.092], [0.033, -0.092, 10.767]], "sites_fractional": [["Hf", 0.8011, 0.6013, 0.4611], ["Al", 0.0154, 0.1002, 0.1959], ["O", 0.6604, 0.108, 0.2313], ["Hf", 0.6783, 0.9216, 0.6316], ["N", 0.0449, 0.7637, 0.8163], ["O", 0.9168, 0.4631, 0.467], ["Hf", 0.3048, 0.5017, 0.64], ["Hf", 0.8816, 0.2612, 0.9937], ["Hf", 0.6423, 0.7594, 0.91], ["O", 0.3783, 0.1955, 0.6379], ["Al", 0.3716, 0.4281, 0.3304], ["O", 0.9839, 0.1404, 0.595], ["O", 0.5244, 0.4495, 0.3007], ["O", 0.6504, 0.5591, 0.5727], ["O", 0.1203, 0.7738, 0.5783], ["O", 0.4201, 0.0795, 0.8537], ["O", 0.7777, 0.666, 0.858], ["O", 0.5309, 0.2071, 0.3992], ["O", 0.4144, 0.0162, 0.4579], ["Hf", 0.3003, 0.7734, 0.594], ["O", 0.7654, 0.7991, 0.5012], ["O", 0.052, 0.8298, 0.0547], ["O", 0.4613, 0.4358, 0.717], ["Hf", 0.3525, 0.2594, 0.8285], ["O", 0.5754, 0.9779, 0.0238], ["Hf", 0.6364, 0.2907, 0.2341], ["N", 0.02, 0.4487, 0.2417], ["O", 0.0373, 0.1868, 0.0642], ["O", 0.5339, 0.8072, 0.5821], ["Hf", 0.063, 0.6536, 0.9582], ["O", 0.3944, 0.8265, 0.9356], ["Al", 0.6767, 0.8443, 0.3739], ["Hf", 0.2835, 0.9701, 0.3327], ["Al", 0.0809, 0.4033, 0.8298], ["O", 0.313, 0.3252, 0.219], ["O", 0.9066, 0.9998, 0.1622], ["Al", 0.543, 0.6656, 0.5169], ["Hf", 0.9103, 0.3292, 0.3419], ["O", 0.9347, 0.6554, 0.1025], ["Al", 0.6153, 0.4379, 0.6683], ["Al", 0.8375, 0.5225, 0.8486], ["Hf", 0.7307, 0.9675, 0.1322], ["O", 0.2193, 0.9848, 0.9561], ["O", 0.6069, 0.3072, 0.5838], ["O", 0.7909, 0.8809, 0.9748], ["O", 0.5184, 0.2518, 0.1106], ["Al", 0.3219, 0.0603, 0.5843], ["O", 0.9756, 0.2854, 0.8254], ["N", 0.5196, 0.6183, 0.9042], ["Hf", 0.5976, 0.5968, 0.2036], ["Al", 0.3763, 0.1955, 0.1361], ["O", 0.0129, 0.1778, 0.3393], ["O", 0.2649, 0.541, 0.2847], ["O", 0.2901, 0.8412, 0.1704], ["Al", 0.056, 0.643, 0.6832], ["Al", 0.531, 0.0547, 0.3346], ["O", 0.6245, 0.7542, 0.0974], ["Al", 0.3625, 0.6696, 0.8949], ["Hf", 0.2448, 0.4478, 0.0891], ["N", 0.9984, 0.5375, 0.8038], ["Al", 0.1466, 0.1271, 0.9478], ["O", 0.7068, 0.4395, 0.8008], ["O", 0.7529, 0.1503, 0.9589], ["O", 0.3542, 0.3835, 0.4828], ["N", 0.8564, 0.9185, 0.6908], ["O", 0.936, 0.6906, 0.371], ["O", 0.1426, 0.5442, 0.5545], ["O", 0.3113, 0.9361, 0.6875], ["Hf", 0.9648, 0.8107, 0.227], ["O", 0.7748, 0.5302, 0.2695], ["Hf", 0.9439, 0.8286, 0.5538], ["Al", 0.3388, 0.9501, 0.8508], ["N", 0.3982, 0.0496, 0.212], ["O", 0.7613, 0.2558, 0.409], ["O", 0.6627, 0.0096, 0.4557], ["O", 0.3729, 0.4137, 0.9642], ["O", 0.4358, 0.6808, 0.2001], ["Al", 0.6729, 0.1722, 0.5144], ["O", 0.1846, 0.1631, 0.7897], ["Al", 0.2882, 0.7038, 0.2646], ["Al", 0.0388, 0.0759, 0.4626], ["O", 0.3961, 0.6187, 0.5196], ["Al", 0.8919, 0.512, 0.1495], ["N", 0.2883, 0.6586, 0.7414], ["Al", 0.0302, 0.1553, 0.7432], ["O", 0.2438, 0.625, 0.0092], ["O", 0.8214, 0.293, 0.1752], ["O", 0.5654, 0.9023, 0.2764], ["O", 0.7862, 0.8394, 0.2552], ["Hf", 0.6028, 0.0938, 0.8641], ["O", 0.6326, 0.4553, 0.0899], ["O", 0.1073, 0.4276, 0.9895], ["Hf", 0.5513, 0.4421, 0.9283], ["O", 0.2741, 0.213, 0.0058], ["O", 0.9882, 0.9347, 0.4069], ["O", 0.2229, 0.3857, 0.7584], ["O", 0.3072, 0.8022, 0.4], ["Hf", 0.4672, 0.8675, 0.1214], ["O", 0.0062, 0.0579, 0.8692], ["O", 0.5354, 0.2639, 0.8553], ["Al", 0.1787, 0.907, 0.084], ["O", 0.6089, 0.907, 0.8007], ["O", 0.1948, 0.0567, 0.482], ["Al", 0.4603, 0.28, 0.5321], ["O", 0.1398, 0.006, 0.2097], ["O", 0.1255, 0.7147, 0.2694], ["O", 0.8599, 0.4448, 0.9968], ["Hf", 0.9299, 0.8966, 0.859], ["O", 0.6581, 0.1007, 0.6741], ["O", 0.9137, 0.657, 0.6022], ["Hf", 0.0764, 0.5664, 0.3727], ["O", 0.6256, 0.6848, 0.3748]]}, "run_times": ["r²SCAN and HSE06 on the channel's crystal in our DFT code (8 atoms): 26 s on 16 vCPUs (Intel Xeon).", "melt, quench and vibrations of the glass with PET-MAD, 6 runs (112 atoms): 1,191 to 1,265 s each on 4 vCPUs (Intel Xeon).", "r²SCAN relaxation of the glass in our DFT code, 6 runs (112 atoms): 150 to 450 s each on 16 vCPUs (AMD EPYC).", "levels of the glass in our DFT code, once with HSE06 and twice with dielectric-dependent PBE0, 6 runs (112 atoms): 351 to 1,227 s each on 16 vCPUs (AMD EPYC, Intel Xeon).", "melt and quench of the insulator on the channel with PET-MAD, 10 runs (226 atoms): 551 to 1,450 s each on 16 vCPUs (AMD EPYC, Intel Xeon).", "r²SCAN relaxation of the stack in our DFT code, 10 runs (226 atoms): 124 to 373 s each on 16 vCPUs (AMD EPYC, Intel Xeon)."]}